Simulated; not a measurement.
{"material": "amorphous Ti₀.₈Al₀.₂O₁.₉ on InGaAs₂", "family": "amorphous insulators on silicon, germanium and other cubic channels", "design": {"channel": "InGaAs2", "host": "Ti", "guest": "Al", "share": 0.2, "nitrogen": 0}, "what": "one periodic stack of amorphous Ti₀.₈Al₀.₂O₁.₉ and InGaAs₂(001), with two interfaces", "formula": "Al10Ga24In24Ti40As40O107", "method": "A stack is periodic, with two abrupt interfaces on InGaAs₂(001), and has no native oxide, interlayer, hydrogen or fixed charge. Both of the channel's faces end in Ga and In. The insulator has just enough extra anions to take the electrons of the faces' cut bonds. The channel is an unstrained, ordered cell of eight atoms, and not a random alloy. The insulator was melted and quenched between the faces by the learned potential PET-MAD, with every mass set to 25 u, under restraints that keep the channel whole, its back bonds free of anions, the anions apart and the film unpolarised. Then r²SCAN relaxed it for up to about eight steps at one k-point, with the channel's inner planes held, and lined up the two sides by the potentials at their atoms. The insulator's edges are medians over 6 cells of the glass alone, which PET-MAD quenched and r²SCAN relaxed. They are from PBE0 with 1/ε∞ of exact exchange, in one snapshot of PET-MAD's zero-point and 300 K vibrations. The channel's edges are HSE06's at r²SCAN's lattice, with the valence edge raised as spin–orbit coupling raises r²SCAN's. The code is our DFT code, but for the channel's lattice and spin–orbit shift and the glass's ε∞, which are VASP's.", "check_against_measurements": {"summary": "This method failed its check, against internal photoemission from one group on 12 channels and photoemission from seven groups on silicon. Between channels, a change in the insulator's conduction edge over the channel's valence edge was 0.68 eV off (root mean square), where 0.5 was allowed and predicting no change gives 0.70. A change of insulator was 0.69 eV off for electrons, against 0.64, and 0.87 for holes, against 0.92. Without silica, both were about twice as far off as predicting no change. Against internal photoemission, the conduction edges of insulators other than silica lay 0.5 eV too low on silicon, on average, and 0.5 eV too high on germanium. Barriers for holes were 0.7 eV too high on average, and Al₂O₃'s and HfO₂'s on silicon 0.9 to 2.3 eV too high. Nine of the alloy channels weren't compared, SiGe among them. The channel's gap, which the barrier for electrons subtracts, is unchecked, as are the density, the permittivity and the bonds.", "properties": {}}, "caveats": ["The potential feels no long-range field, and it sets where the ions near the interface end up, and so the interface's dipole. Melting eight pairs again in r²SCAN moved their mean barriers by up to 0.7 eV, and the standard errors leave that out.", "A stack has a gap if r²SCAN gives it over 0.3 eV at its one k-point. The others are averaged in, and the mean is unsound if they are the majority.", "By our own rule, a cell is partly crystallised if its cations' strongest Bragg peak is over half a perfect crystal's. Glassy ones have 0.15 to 0.4 of it, and some lie between.", "The hybrid's gaps of these glasses can miss those of real films by about 2 eV either way. Silica's is 9.9 eV against a measured 8.9 (Afanas'ev and Stesmans, 2000)."], "this_stack": {"electron_barrier_ev": 1.877, "hole_barrier_ev": 2.321, "r2scan_gap_at_one_k_point_ev": 1.489}, "mean_of_all_stacks": {"electron_barrier_ev": 1.65, "hole_barrier_ev": 2.548, "percent_with_a_gap": 100.0}, "partly_crystallised": false, "strongest_bragg_peak_of_the_cations": 0.147, "mean_atom_of_the_channel_faces": {"bonds_to_insulator_anions": 2.125, "bonds_to_insulator_cations": 0.375, "bonds_along_the_face": 0.0, "share_with_under_four_bonds": 0.0}, "largest_force_left_ev_angstrom": 0.094, "quench_ps": 13.8, "structure_from_learned_potential": {"lattice_angstrom": [[11.782, 0.0, 0.0], [0.0, 11.782, 0.0], [0.0, 0.0, 32.292]], "sites_fractional": [["Ga", 0.9843, 0.979, 0.4527], ["In", 0.2739, 0.2993, 0.4648], ["Ga", 0.016, 0.5034, 0.4587], ["In", 0.2157, 0.7147, 0.4616], ["Ga", 0.5188, 0.0081, 0.4541], ["In", 0.7346, 0.2349, 0.4481], ["Ga", 0.4837, 0.516, 0.4527], ["In", 0.7633, 0.7592, 0.4523], ["As", 0.1202, 0.3742, 0.4115], ["As", 0.3812, 0.1352, 0.4178], ["As", 0.1161, 0.8646, 0.4117], ["As", 0.3732, 0.6372, 0.4078], ["As", 0.6087, 0.3837, 0.4113], ["As", 0.8901, 0.1247, 0.4088], ["As", 0.6187, 0.8746, 0.4071], ["As", 0.8898, 0.6204, 0.4115], ["Ga", 0.0048, 0.2517, 0.365], ["In", 0.2515, 0.003, 0.3685], ["Ga", 0.9998, 0.7471, 0.3649], ["In", 0.2487, 0.4992, 0.3641], ["Ga", 0.4964, 0.2504, 0.3666], ["In", 0.7528, 0.0016, 0.3634], ["Ga", 0.4996, 0.7521, 0.3637], ["In", 0.7511, 0.5019, 0.3655], ["As", 0.1151, 0.125, 0.3192], ["As", 0.385, 0.375, 0.3192], ["As", 0.1151, 0.625, 0.3192], ["As", 0.385, 0.875, 0.3192], ["As", 0.6151, 0.125, 0.3192], ["As", 0.885, 0.375, 0.3192], ["As", 0.6151, 0.625, 0.3192], ["As", 0.885, 0.875, 0.3192], ["Ga", 0.0, 0.0, 0.2736], ["In", 0.25, 0.25, 0.2736], ["Ga", 0.0, 0.5, 0.2736], ["In", 0.25, 0.75, 0.2736], ["Ga", 0.5, 0.0, 0.2736], ["In", 0.75, 0.25, 0.2736], ["Ga", 0.5, 0.5, 0.2736], ["In", 0.75, 0.75, 0.2736], ["As", 0.1151, 0.375, 0.228], ["As", 0.385, 0.125, 0.228], ["As", 0.1151, 0.875, 0.228], ["As", 0.385, 0.625, 0.228], ["As", 0.6151, 0.375, 0.228], ["As", 0.885, 0.125, 0.228], ["As", 0.6151, 0.875, 0.228], ["As", 0.885, 0.625, 0.228], ["Ga", 0.0, 0.25, 0.1824], ["In", 0.25, 0.0, 0.1824], ["Ga", 0.0, 0.75, 0.1824], ["In", 0.25, 0.5, 0.1824], ["Ga", 0.5, 0.25, 0.1824], ["In", 0.75, 0.0, 0.1824], ["Ga", 0.5, 0.75, 0.1824], ["In", 0.75, 0.5, 0.1824], ["As", 0.1151, 0.125, 0.1368], ["As", 0.385, 0.375, 0.1368], ["As", 0.1151, 0.625, 0.1368], ["As", 0.385, 0.875, 0.1368], ["As", 0.6151, 0.125, 0.1368], ["As", 0.885, 0.375, 0.1368], ["As", 0.6151, 0.625, 0.1368], ["As", 0.885, 0.875, 0.1368], ["Ga", 0.9866, 0.01, 0.0912], ["In", 0.2444, 0.2531, 0.0934], ["Ga", 0.0042, 0.4998, 0.0937], ["In", 0.2468, 0.755, 0.0902], ["Ga", 0.4975, 0.998, 0.091], ["In", 0.7558, 0.2423, 0.0909], ["Ga", 0.5018, 0.5019, 0.0949], ["In", 0.7451, 0.7559, 0.089], ["As", 0.121, 0.3826, 0.0453], ["As", 0.3724, 0.1241, 0.0484], ["As", 0.1093, 0.8908, 0.0471], ["As", 0.3888, 0.6196, 0.0489], ["As", 0.6205, 0.3824, 0.0509], ["As", 0.8902, 0.1356, 0.0404], ["As", 0.6062, 0.8807, 0.0415], ["As", 0.8982, 0.6279, 0.0515], ["Ga", 0.0187, 0.302, 0.9869], ["In", 0.2055, 0.0476, 0.0026], ["Ga", 0.9968, 0.7641, 0.0046], ["In", 0.292, 0.464, 0.0048], ["Ga", 0.5017, 0.2513, 0.0139], ["In", 0.7379, 0.0212, 0.9981], ["Ga", 0.518, 0.7171, 0.0028], ["In", 0.7731, 0.4918, 0.0085], ["O", 0.7358, 0.0034, 0.543], ["O", 0.963, 0.2033, 0.6097], ["O", 0.6122, 0.2865, 0.9186], ["Ti", 0.7639, 0.7179, 0.9593], ["O", 0.0474, 0.5323, 0.6625], ["O", 0.1837, 0.8859, 0.6841], ["O", 0.9649, 0.0264, 0.8485], ["O", 0.6208, 0.1114, 0.4764], ["Ti", 0.7561, 0.7068, 0.6265], ["O", 0.697, 0.7602, 0.8016], ["O", 0.0575, 0.9535, 0.6207], ["O", 0.722, 0.0096, 0.7877], ["O", 0.7119, 0.5949, 0.5891], ["O", 0.2163, 0.4014, 0.6756], ["Ti", 0.1805, 0.5049, 0.6321], ["O", 0.8668, 0.898, 0.4764], ["Al", 0.0504, 0.1349, 0.8268], ["Ti", 0.6264, 0.8941, 0.8034], ["O", 0.5689, 0.9045, 0.8573], ["Al", 0.5933, 0.1426, 0.935], ["O", 0.8597, 0.8193, 0.983], ["O", 0.4492, 0.1519, 0.9158], ["Ti", 0.8312, 0.0365, 0.8915], ["Ti", 0.6732, 0.3848, 0.781], ["Ti", 0.9874, 0.8235, 0.6046], ["O", 0.8292, 0.4042, 0.8881], ["O", 0.0966, 0.1705, 0.9743], ["O", 0.7722, 0.2448, 0.5119], ["Ti", 0.4711, 0.7593, 0.5105], ["O", 0.9714, 0.9005, 0.5511], ["O", 0.7307, 0.7543, 0.5149], ["O", 0.2651, 0.5555, 0.5793], ["O", 0.44, 0.8756, 0.6816], ["O", 0.7062, 0.0436, 0.9323], ["Ti", 0.7128, 0.3089, 0.8759], ["Ti", 0.078, 0.4151, 0.707], ["O", 0.1604, 0.6251, 0.8056], ["Ti", 0.2515, 0.9242, 0.81], ["O", 0.9143, 0.783, 0.8006], ["O", 0.8123, 0.1798, 0.7217], ["Ti", 0.5704, 0.3425, 0.6782], ["O", 0.4469, 0.9168, 0.9292], ["Ti", 0.3823, 0.6052, 0.9142], ["O", 0.2042, 0.8697, 0.5444], ["O", 0.9415, 0.0507, 0.9292], ["O", 0.5794, 0.4391, 0.636], ["O", 0.1001, 0.4041, 0.8452], ["O", 0.4725, 0.9034, 0.4923], ["O", 0.1814, 0.0828, 0.8091], ["O", 0.7042, 0.3632, 0.5765], ["O", 0.3927, 0.3332, 0.5836], ["Ti", 0.7802, 0.4515, 0.615], ["O", 0.0985, 0.7238, 0.5941], ["O", 0.6142, 0.3829, 0.8401], ["O", 0.748, 0.0972, 0.6297], ["Ti", 0.8619, 0.172, 0.6503], ["O", 0.0468, 0.8089, 0.8853], ["O", 0.4615, 0.4666, 0.8916], ["O", 0.0793, 0.0337, 0.4921], ["O", 0.4326, 0.3393, 0.6991], ["Ti", 0.5387, 0.812, 0.8993], ["O", 0.5189, 0.4798, 0.553], ["O", 0.4243, 0.5492, 0.8074], ["O", 0.5179, 0.668, 0.8721], ["Ti", 0.6864, 0.1207, 0.7514], ["Ti", 0.2478, 0.7325, 0.571], ["O", 0.2111, 0.0249, 0.9364], ["O", 0.8176, 0.3632, 0.7774], ["O", 0.9349, 0.409, 0.4921], ["Ti", 0.2007, 0.7368, 0.6987], ["Ti", 0.547, 0.3384, 0.5894], ["O", 0.2834, 0.3117, 0.9012], ["O", 0.5942, 0.147, 0.9891], ["O", 0.3897, 0.4327, 0.4858], ["Al", 0.678, 0.1323, 0.5267], ["O", 0.1407, 0.3752, 0.602], ["Ti", 0.9267, 0.6323, 0.6906], ["Ti", 0.4896, 0.8413, 0.6294], ["O", 0.0976, 0.7142, 0.966], ["O", 0.7986, 0.3307, 0.6581], ["O", 0.5324, 0.9768, 0.6133], ["Ti", 0.4224, 0.3274, 0.9177], ["Ti", 0.8242, 0.3943, 0.5294], ["Al", 0.0731, 0.495, 0.8057], ["O", 0.894, 0.4477, 0.5799], ["O", 0.3229, 0.7063, 0.5159], ["O", 0.0582, 0.3689, 0.9331], ["O", 0.8243, 0.8021, 0.5882], ["O", 0.6711, 0.3939, 0.7216], ["O", 0.4139, 0.3379, 0.976], ["Ti", 0.9282, 0.4671, 0.9235], ["Ti", 0.9583, 0.8717, 0.8451], ["Ti", 0.1147, 0.6919, 0.9111], ["O", 0.3153, 0.9862, 0.7613], ["Ti", 0.8362, 0.3547, 0.7174], ["O", 0.9217, 0.4797, 0.7182], ["O", 0.823, 0.6737, 0.7321], ["Al", 0.0465, 0.7162, 0.7834], ["Ti", 0.6228, 0.5888, 0.5397], ["Ti", 0.1153, 0.2244, 0.6032], ["Ti", 0.1071, 0.9869, 0.5436], ["Ti", 0.1115, 0.0194, 0.6699], ["O", 0.114, 0.8511, 0.8037], ["Al", 0.9736, 0.1458, 0.7315], ["O", 0.9509, 0.5832, 0.7983], ["O", 0.6709, 0.5475, 0.8003], ["O", 0.9796, 0.1782, 0.7837], ["O", 0.3392, 0.7919, 0.8152], ["O", 0.0905, 0.1868, 0.8794], ["Ti", 0.3343, 0.4354, 0.5459], ["Ti", 0.8142, 0.8779, 0.5337], ["Ti", 0.5438, 0.539, 0.8397], ["O", 0.1054, 0.0651, 0.727], ["Ti", 0.3528, 0.0206, 0.9088], ["O", 0.8053, 0.5732, 0.657], ["Ti", 0.3037, 0.2486, 0.6923], ["O", 0.518, 0.9054, 0.7657], ["O", 0.2648, 0.6817, 0.8916], ["O", 0.1802, 0.1629, 0.6525], ["O", 0.6638, 0.6545, 0.9971], ["O", 0.9165, 0.7543, 0.6542], ["Ti", 0.4484, 0.9831, 0.7212], ["O", 0.99, 0.2827, 0.7048], ["O", 0.83, 0.5809, 0.9483], ["O", 0.8246, 0.8895, 0.8738], ["O", 0.0603, 0.6999, 0.7269], ["O", 0.5476, 0.6337, 0.4852], ["O", 0.117, 0.4446, 0.7572], ["O", 0.2376, 0.6415, 0.659], ["O", 0.2953, 0.5237, 0.947], ["O", 0.7693, 0.171, 0.8675], ["O", 0.3618, 0.1071, 0.6982], ["O", 0.1595, 0.1216, 0.5656], ["O", 0.5809, 0.0713, 0.7156], ["Al", 0.6059, 0.1041, 0.6132], ["O", 0.6251, 0.7648, 0.6427], ["O", 0.2315, 0.3418, 0.5245], ["O", 0.3009, 0.6989, 0.7398], ["Al", 0.0796, 0.1025, 0.9248], ["O", 0.3123, 0.976, 0.8601], ["O", 0.0185, 0.5749, 0.9005], ["Al", 0.1379, 0.3295, 0.8876], ["O", 0.8856, 0.3823, 0.9767], ["O", 0.1094, 0.599, 0.4851], ["Ti", 0.8044, 0.6571, 0.7858], ["O", 0.5564, 0.2272, 0.64], ["O", 0.5368, 0.7285, 0.5581], ["O", 0.4601, 0.7021, 0.9497], ["O", 0.5856, 0.1797, 0.5657], ["Al", 0.2211, 0.1059, 0.7571], ["O", 0.6707, 0.7941, 0.926], ["O", 0.2404, 0.2476, 0.7415], ["O", 0.729, 0.5029, 0.5107], ["O", 0.3534, 0.7897, 0.6036], ["O", 0.6217, 0.2352, 0.7795], ["Ti", 0.3114, 0.6592, 0.7929], ["O", 0.9533, 0.068, 0.6803]]}, "structure_after_r2scan": {"lattice_angstrom": [[11.782, 0.0, 0.0], [0.0, 11.782, 0.0], [0.0, 0.0, 32.292]], "sites_fractional": [["Ga", 0.9835, 0.9758, 0.4508], ["In", 0.2754, 0.2979, 0.4632], ["Ga", 0.0161, 0.5033, 0.4581], ["In", 0.2178, 0.7151, 0.4613], ["Ga", 0.5191, 0.0054, 0.4534], ["In", 0.7344, 0.2357, 0.4469], ["Ga", 0.4835, 0.5164, 0.4526], ["In", 0.7608, 0.7586, 0.4512], ["As", 0.1191, 0.3713, 0.4113], ["As", 0.3816, 0.1338, 0.4173], ["As", 0.1159, 0.8616, 0.4105], ["As", 0.3736, 0.6376, 0.4073], ["As", 0.6074, 0.3835, 0.411], ["As", 0.891, 0.1258, 0.4086], ["As", 0.6174, 0.8734, 0.4063], ["As", 0.8896, 0.6205, 0.4112], ["Ga", 0.0046, 0.2519, 0.3643], ["In", 0.251, 0.0021, 0.3687], ["Ga", 0.9984, 0.7457, 0.3643], ["In", 0.2477, 0.4982, 0.3646], ["Ga", 0.496, 0.2495, 0.3664], ["In", 0.7531, 0.0019, 0.3637], ["Ga", 0.4989, 0.751, 0.3631], ["In", 0.7507, 0.5011, 0.3657], ["As", 0.1151, 0.125, 0.3192], ["As", 0.385, 0.375, 0.3192], ["As", 0.1151, 0.625, 0.3192], ["As", 0.385, 0.875, 0.3192], ["As", 0.6151, 0.125, 0.3192], ["As", 0.885, 0.375, 0.3192], ["As", 0.6151, 0.625, 0.3192], ["As", 0.885, 0.875, 0.3192], ["Ga", 0.0, 0.0, 0.2736], ["In", 0.25, 0.25, 0.2736], ["Ga", 0.0, 0.5, 0.2736], ["In", 0.25, 0.75, 0.2736], ["Ga", 0.5, 0.0, 0.2736], ["In", 0.75, 0.25, 0.2736], ["Ga", 0.5, 0.5, 0.2736], ["In", 0.75, 0.75, 0.2736], ["As", 0.1151, 0.375, 0.228], ["As", 0.385, 0.125, 0.228], ["As", 0.1151, 0.875, 0.228], ["As", 0.385, 0.625, 0.228], ["As", 0.6151, 0.375, 0.228], ["As", 0.885, 0.125, 0.228], ["As", 0.6151, 0.875, 0.228], ["As", 0.885, 0.625, 0.228], ["Ga", 0.0, 0.25, 0.1824], ["In", 0.25, 0.0, 0.1824], ["Ga", 0.0, 0.75, 0.1824], ["In", 0.25, 0.5, 0.1824], ["Ga", 0.5, 0.25, 0.1824], ["In", 0.75, 0.0, 0.1824], ["Ga", 0.5, 0.75, 0.1824], ["In", 0.75, 0.5, 0.1824], ["As", 0.1151, 0.125, 0.1368], ["As", 0.385, 0.375, 0.1368], ["As", 0.1151, 0.625, 0.1368], ["As", 0.385, 0.875, 0.1368], ["As", 0.6151, 0.125, 0.1368], ["As", 0.885, 0.375, 0.1368], ["As", 0.6151, 0.625, 0.1368], ["As", 0.885, 0.875, 0.1368], ["Ga", 0.9895, 0.0082, 0.0903], ["In", 0.2462, 0.2508, 0.0928], ["Ga", 0.0054, 0.4991, 0.0931], ["In", 0.2481, 0.7527, 0.0898], ["Ga", 0.4998, 0.9955, 0.0906], ["In", 0.7576, 0.2404, 0.0902], ["Ga", 0.503, 0.5004, 0.094], ["In", 0.7457, 0.7547, 0.0892], ["As", 0.1197, 0.3786, 0.0443], ["As", 0.3741, 0.1205, 0.0476], ["As", 0.1104, 0.8872, 0.0456], ["As", 0.3883, 0.6161, 0.0475], ["As", 0.6215, 0.3801, 0.0496], ["As", 0.8918, 0.1329, 0.039], ["As", 0.6074, 0.8766, 0.0405], ["As", 0.8971, 0.6261, 0.0504], ["Ga", 0.0181, 0.299, 0.9851], ["In", 0.2069, 0.0457, 0.0016], ["Ga", 0.9935, 0.7623, 0.0032], ["In", 0.2937, 0.4566, 0.0039], ["Ga", 0.5048, 0.2461, 0.0127], ["In", 0.7434, 0.0118, 0.9966], ["Ga", 0.5187, 0.7125, 0.0014], ["In", 0.7722, 0.4908, 0.0064], ["O", 0.7363, 0.0025, 0.5411], ["O", 0.9545, 0.1975, 0.6108], ["O", 0.6183, 0.2813, 0.9179], ["Ti", 0.7632, 0.7159, 0.9572], ["O", 0.0435, 0.5224, 0.6609], ["O", 0.1828, 0.8781, 0.6836], ["O", 0.9631, 0.0179, 0.8459], ["O", 0.6209, 0.111, 0.4745], ["Ti", 0.7566, 0.7014, 0.6253], ["O", 0.6996, 0.7536, 0.8009], ["O", 0.053, 0.9476, 0.6208], ["O", 0.7161, 0.0019, 0.7887], ["O", 0.7097, 0.589, 0.5887], ["O", 0.2124, 0.3904, 0.6737], ["Ti", 0.177, 0.495, 0.6307], ["O", 0.8668, 0.8951, 0.475], ["Al", 0.0499, 0.1273, 0.8259], ["Ti", 0.6221, 0.8833, 0.8021], ["O", 0.5622, 0.8943, 0.8553], ["Al", 0.598, 0.1383, 0.9344], ["O", 0.8568, 0.8207, 0.981], ["O", 0.4546, 0.1452, 0.9141], ["Ti", 0.8334, 0.0299, 0.8904], ["Ti", 0.67, 0.378, 0.7804], ["Ti", 0.9842, 0.8183, 0.6035], ["O", 0.8325, 0.4014, 0.8852], ["O", 0.099, 0.1681, 0.9725], ["O", 0.7709, 0.2441, 0.5105], ["Ti", 0.471, 0.7589, 0.5122], ["O", 0.9714, 0.8985, 0.5496], ["O", 0.7276, 0.7551, 0.5138], ["O", 0.261, 0.5492, 0.5787], ["O", 0.442, 0.8689, 0.6788], ["O", 0.7091, 0.0379, 0.9308], ["Ti", 0.7169, 0.3028, 0.8749], ["Ti", 0.0743, 0.4058, 0.7055], ["O", 0.1618, 0.6169, 0.8036], ["Ti", 0.2527, 0.915, 0.8089], ["O", 0.9161, 0.7742, 0.7997], ["O", 0.8085, 0.1713, 0.7211], ["Ti", 0.5703, 0.3323, 0.6769], ["O", 0.4429, 0.9083, 0.9284], ["Ti", 0.3801, 0.595, 0.9138], ["O", 0.203, 0.8646, 0.5425], ["O", 0.944, 0.0452, 0.9276], ["O", 0.5772, 0.4311, 0.6353], ["O", 0.1057, 0.395, 0.8428], ["O", 0.4727, 0.9012, 0.4919], ["O", 0.1796, 0.0727, 0.808], ["O", 0.6991, 0.3609, 0.5746], ["O", 0.3901, 0.3293, 0.5824], ["Ti", 0.7749, 0.4437, 0.6148], ["O", 0.0939, 0.7189, 0.5916], ["O", 0.6145, 0.3732, 0.8395], ["O", 0.7432, 0.0868, 0.6292], ["Ti", 0.8555, 0.161, 0.6515], ["O", 0.0538, 0.804, 0.883], ["O", 0.4588, 0.4578, 0.8903], ["O", 0.0818, 0.0288, 0.4897], ["O", 0.4311, 0.3293, 0.6964], ["Ti", 0.5334, 0.8032, 0.8982], ["O", 0.5151, 0.4755, 0.5519], ["O", 0.426, 0.5413, 0.8054], ["O", 0.5188, 0.659, 0.8705], ["Ti", 0.6825, 0.1125, 0.7518], ["Ti", 0.2449, 0.7266, 0.5703], ["O", 0.213, 0.02, 0.9349], ["O", 0.814, 0.3544, 0.7767], ["O", 0.9305, 0.4103, 0.4905], ["Ti", 0.1986, 0.7281, 0.6979], ["Ti", 0.5439, 0.3314, 0.5884], ["O", 0.2835, 0.3003, 0.9001], ["O", 0.5975, 0.1413, 0.9883], ["O", 0.389, 0.4299, 0.4841], ["Al", 0.6776, 0.1305, 0.5249], ["O", 0.1335, 0.3673, 0.6001], ["Ti", 0.9238, 0.6231, 0.69], ["Ti", 0.4906, 0.8341, 0.6264], ["O", 0.0928, 0.71, 0.9642], ["O", 0.7899, 0.3203, 0.6582], ["O", 0.5296, 0.9693, 0.6089], ["Ti", 0.423, 0.3165, 0.9164], ["Ti", 0.8216, 0.3932, 0.5284], ["Al", 0.075, 0.4871, 0.8041], ["O", 0.8895, 0.4412, 0.5798], ["O", 0.3238, 0.7014, 0.5162], ["O", 0.0576, 0.3634, 0.9307], ["O", 0.8243, 0.7966, 0.5864], ["O", 0.6678, 0.3877, 0.721], ["O", 0.4158, 0.332, 0.9741], ["Ti", 0.9296, 0.465, 0.9213], ["Ti", 0.9573, 0.8629, 0.8445], ["Ti", 0.1172, 0.686, 0.91], ["O", 0.3166, 0.9782, 0.7602], ["Ti", 0.8314, 0.3446, 0.717], ["O", 0.9183, 0.4693, 0.7162], ["O", 0.8211, 0.6643, 0.7317], ["Al", 0.0474, 0.708, 0.782], ["Ti", 0.6199, 0.5841, 0.5399], ["Ti", 0.1068, 0.2172, 0.6038], ["Ti", 0.1064, 0.9826, 0.5412], ["Ti", 0.108, 0.0106, 0.6701], ["O", 0.1178, 0.8415, 0.8004], ["Al", 0.9716, 0.1373, 0.7314], ["O", 0.9521, 0.5739, 0.7965], ["O", 0.6722, 0.5386, 0.8], ["O", 0.979, 0.1733, 0.7831], ["O", 0.3415, 0.7834, 0.8137], ["O", 0.0902, 0.1796, 0.8778], ["Ti", 0.3328, 0.4329, 0.5448], ["Ti", 0.8138, 0.8759, 0.5322], ["Ti", 0.5417, 0.5297, 0.8397], ["O", 0.1041, 0.0581, 0.7267], ["Ti", 0.3544, 0.0154, 0.9075], ["O", 0.8029, 0.5662, 0.6558], ["Ti", 0.3027, 0.2369, 0.6908], ["O", 0.5173, 0.8884, 0.7626], ["O", 0.2674, 0.6758, 0.8901], ["O", 0.1753, 0.1543, 0.652], ["O", 0.6629, 0.648, 0.9936], ["O", 0.9161, 0.7452, 0.6529], ["Ti", 0.448, 0.9726, 0.7196], ["O", 0.9855, 0.2731, 0.7037], ["O", 0.8321, 0.5819, 0.9445], ["O", 0.8268, 0.8803, 0.8741], ["O", 0.0586, 0.6904, 0.7254], ["O", 0.5444, 0.6341, 0.4861], ["O", 0.1168, 0.4373, 0.7551], ["O", 0.2312, 0.6341, 0.6573], ["O", 0.2888, 0.5153, 0.9455], ["O", 0.7737, 0.165, 0.8656], ["O", 0.3602, 0.0958, 0.6953], ["O", 0.1502, 0.1191, 0.5647], ["O", 0.5785, 0.065, 0.7152], ["Al", 0.6033, 0.0965, 0.6107], ["O", 0.627, 0.7616, 0.6414], ["O", 0.2312, 0.3407, 0.5229], ["O", 0.3016, 0.6906, 0.738], ["Al", 0.082, 0.0977, 0.9238], ["O", 0.3162, 0.9712, 0.8585], ["O", 0.023, 0.5696, 0.8971], ["Al", 0.1389, 0.3222, 0.8861], ["O", 0.887, 0.3842, 0.9743], ["O", 0.113, 0.5963, 0.4838], ["Ti", 0.8048, 0.6469, 0.7857], ["O", 0.5538, 0.219, 0.6378], ["O", 0.5374, 0.7264, 0.5598], ["O", 0.4602, 0.6924, 0.9481], ["O", 0.5839, 0.175, 0.5637], ["Al", 0.221, 0.0965, 0.7566], ["O", 0.6669, 0.7901, 0.9241], ["O", 0.2439, 0.237, 0.7407], ["O", 0.7257, 0.502, 0.5096], ["O", 0.351, 0.7839, 0.6026], ["O", 0.6161, 0.2277, 0.7784], ["Ti", 0.3129, 0.651, 0.7913], ["O", 0.9486, 0.0572, 0.6811]]}, "definitions": "The barrier for holes is the channel's valence edge less the insulator's, and that for electrons is the insulator's conduction edge less the channel's. By our own rule, the glass's valence edge passes over one filled level for every 20 anions, which in oxides usually puts it 0.2 to 0.7 eV under the highest, and with nitrogen can put it further. Its conduction edge passes over up to as many empty levels that are spread over fewer than ten atoms.", "run_times": ["r²SCAN and HSE06 on the channel's crystal in our DFT code (8 atoms): 279 s on 16 vCPUs (AMD EPYC).", "melt, quench and vibrations of the glass with PET-MAD, 6 runs (116 atoms): 2,775 to 2,867 s each on 4 vCPUs (AMD EPYC).", "r²SCAN relaxation of the glass in our DFT code, 6 runs (116 atoms): 217 to 786 s each on 16 vCPUs (AMD EPYC, Intel Xeon).", "levels of the glass in our DFT code, once with HSE06 and twice with dielectric-dependent PBE0, 6 runs (116 atoms): 371 to 501 s each on 16 vCPUs (AMD EPYC, Intel Xeon).", "melt and quench of the insulator on the channel with PET-MAD, 10 runs (245 atoms): 866 to 1,718 s each on 16 vCPUs (AMD EPYC, Intel Xeon).", "r²SCAN relaxation of the stack in our DFT code, 10 runs (245 atoms): 226 to 738 s each on 16 vCPUs (AMD EPYC, Intel Xeon)."]}